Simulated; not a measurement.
{"film": "amorphous In–Ga–Zn oxide (In:Ga:Zn = 4:1:1)", "defect": "an oxygen vacancy", "method": "Plane-wave PAW DFT in VASP 6.6.1, with the potentials In_d, Ga_d_GW, Zn, O and H, at 450 eV, in a periodic amorphous cell of about 72 metal atoms, made self-consistent at the one k-point (¼, ¼, ¼). Each run begins with a rough one in PBEsol, which in a charged cell gives a BRMIX warning, as it starts from neutral atoms. Every run is a single point at a structure that r²SCAN relaxed in our DFT code, in a cell that a learned potential had quenched. A defect's structure is a minimum from a search about one site. It needn't be the lowest there, nor its charge the stable one. The cell has one defect for about 100 O, and a uniform background cancels any charge. Its O are matched to the perfect film's by the least movement, which also names any vacant site, and a distance from the defect is from the nearest of that site and its H. r²SCAN and LAK are meta-GGAs, and HSE06 is a screened hybrid. A shift is a core electron's binding energy, as XPS sees it, less its element's mean in the perfect cell. An initial-state shift has no hole, and is that of the depth of r²SCAN's 1s level, for the metals too. A shift with the hole comes from the cost in total energy of taking an electron from one atom's O 1s, In 3d, Ga 2p or Zn 2p shell and out of the cell, while the valence electrons relax, without spin, and the atoms and the other core electrons are held. That cost less the 1s level's depth is set against its mean over eight O, or two atoms of that metal, drawn at random from the perfect cell, and the difference is added to the initial-state shift. A defect's cell is aligned with the perfect one on the levels of the half of the atoms that lie furthest from the defect. The atoms described are any hydroxyl's O, the nearest metal to any H on metal and, where electrons are trapped, the nearby metal or pair of metals whose spheres gain most s electrons in r²SCAN. Beside an H, those must also match the metals that hold the electrons in our DFT code. If that leaves no O or no metal, the most changed one is added, which is that within 4 Å whose 1s level the defect moves most, up or down. In, Ga and Zn count as bonded to O within 2.65, 2.35 and 2.5 Å, and to H within 2.45, 2.2 and 2.25, and H to O within 1.3.", "film's_making": "The film is modelled by 7 cubic, periodic and stoichiometric cells of 174 atoms, with no surface and no hydrogen of their own. A learned potential cooled each from a melt, at 10 K/ps from 1,900 to 700 K, at no pressure. 1 more of this film's cells was dropped for beginning to crystallise. r²SCAN relaxed the cells to zero pressure, though a cube keeps a shear stress of about 1 GPa, and aged them: it put a vacancy (neutral, and +2) or a proton at each O, or a hydride beside each metal atom, relaxed, undid that and relaxed again, and kept any form that was over 0.04 eV lower with no O–O or metal–metal bond. A wider search can still find lower ones. A sputtered or ALD film isn't made so, and its structure may differ.", "known_errors": "An initial-state shift can have the wrong sign beside a defect: in our first 450 or so defects, r²SCAN's hole added 0.4 to 1.0 eV at a hydroxyl, and took 0.3 to 1.0 eV from a metal with trapped electrons, 0.2 ± 0.1 from a hydride's metal and 0.1 ± 0.2 from an O beside a vacancy. Beside a charged defect that was alone, with no free carriers, the shifts would be roughly 0.2 eV higher for each positive charge and lower for each negative one, which can be 100% of them, and that isn't added. The few drawn atoms leave the zero of the shifts with a hole unsure by about 0.04 eV, or 8% of a shift of 0.5 eV. In five defects' cells, a cutoff of 600 eV or four k-points moved r²SCAN's shifts by at most 0.01 eV, or 2% of their mean size. Between gases, such shifts were within about 5% of those of PySCF with all electrons, though each metal had only two or three gases. No larger cell was tried, and no second code has repeated a film.", "lab_check": "Against hydroxyls' measured O 1s shifts in eight crystalline hydroxides and oxyhydroxides, r²SCAN's were 14% (0.16 eV) off on average, mostly too small, which passes our bar of 25%. LAK's and HSE06's were 12% off. In amorphous InGaZnO₄, ZnGa₂O₄ and ZnAl₂O₄, seven separations of O 1s from a metal's line, less the same in that metal's own oxide, were 92% (0.23 eV) off in r²SCAN, which misses that bar, though the sources themselves scatter by 0.1 to 0.3 eV. The shifts of metal–metal bonds in GaSe and InSe had the right sign and were 33% too small, but are too few for a test. No shift at a vacancy or a hydride was checked.", "series": "XPS shifts: oxygen vacancies in amorphous In–Ga–Zn oxide (In:Ga:Zn = 4:1:1)", "cell": {"name": "cell 4, site 168", "atoms_with_no_defect": "In48 Ga12 Zn12 O102", "side_Å": 13.05, "film's_density_g/cm³": 6.37}, "charge": "0", "metals_about_the_vacant_site_in_the_perfect_film": "In2GaZn", "atoms_within_4_Å_of_the_defect_or_described_below,_by_their_numbers_in_this_cell,_xyz_in_Å": "the vacant site: 0.00 0.00 0.00; Ga 50: 1.20 -0.54 -0.15; In 0: 0.21 1.86 0.80; O 168: 0.54 -1.59 1.27; In 38: -1.33 -1.91 0.49; Zn 70: -0.66 -0.39 -2.40; O 96: 1.34 -1.34 -1.87; O 126: -1.38 2.39 -0.57; O 72: 2.93 0.11 0.15; O 120: -1.27 -2.11 -1.63; O 136: 0.15 1.21 -2.90; O 139: -3.04 -0.83 -0.02; O 146: 1.28 1.61 2.71; O 171: 1.55 3.04 -0.55; In 42: -3.13 1.33 -0.87; In 2: 0.61 -0.95 3.43; Zn 60: 2.92 0.78 2.19; O 121: -2.70 0.16 -2.63; In 21: 3.14 1.80 -1.14; In 40: -0.10 3.14 -2.16; O 163: -1.51 -0.76 3.48", "about_this_form": ["In r²SCAN this form's highest filled level lies 0.3 to 0.7 eV under the conduction edge. ", "The perfect film here is a lower form of the cell, to which the search for this defect led, though the drawn atoms are the first form's."], "atoms": [{"line": "O 1s of atom 120", "is": "the most changed O within 4 Å", "neighbours_(and_how_many_O_each_metal_has)": "Zn at 1.98 Å (5 O), In at 2.13 Å (4 O), In at 2.16 Å (6 O), In at 2.22 Å (6 O)", "from_the_defect_Å": 2.96, "in_the_perfect_film": "Zn at 2.02 Å (5 O), In at 2.15 Å (6 O), In at 2.17 Å (6 O), In at 2.20 Å (5 O)", "moved_from_there_Å": 0.13, "initial-state_shift_in_r²SCAN_eV": 0.16, "of_which_the_change_from_the_perfect_film_eV": 0.51, "shift_with_the_hole_eV": {"r²SCAN": 0.05, "LAK": 0.05, "HSE06": 0.06}}, {"line": "Ga 2p of atom 50", "is": "a metal with a share of the trapped electrons", "neighbours": "O at 1.88, 1.88 and 1.90 Å; nearest metal In at 2.77 Å", "from_the_defect_Å": 1.32, "in_the_perfect_film": "O at 1.89, 1.90, 1.90, 2.01 and 2.06 Å; nearest metal In at 2.96 Å", "moved_from_there_Å": 0.81, "s_electrons_gained_in_r²SCAN": 0.12, "initial-state_shift_in_r²SCAN_eV": 0.54, "of_which_the_change_from_the_perfect_film_eV": 0.23, "shift_with_the_hole_eV": {"r²SCAN": -0.09, "LAK": -0.15, "HSE06": -0.1}}, {"line": "In 3d of atom 0", "is": "a metal with a share of the trapped electrons", "neighbours": "O at 2.12, 2.16, 2.21 and 2.24 Å; nearest metal Ga at 2.77 Å", "from_the_defect_Å": 2.04, "in_the_perfect_film": "O at 2.12, 2.12, 2.12, 2.13 and 2.19 Å; nearest metal Zn at 3.08 Å", "moved_from_there_Å": 0.11, "s_electrons_gained_in_r²SCAN": 0.09, "initial-state_shift_in_r²SCAN_eV": 0.25, "of_which_the_change_from_the_perfect_film_eV": 0.17, "shift_with_the_hole_eV": {"r²SCAN": -0.35, "LAK": -0.38, "HSE06": -0.43}}], "other_atoms_within_4_Å": {"columns": "the atom (and its neighbours), its distance from the defect in Å, its initial-state shift in r²SCAN, and the change in that from the perfect film, in eV", "rows": ["O 168 (In2Ga, was In3Ga) 2.10 0.52 0.33", "In 38 (4 O, was 5 O) 2.38 0.44 0.34", "Zn 70 (5 O) 2.52 0.25 0.38", "O 96 (In2GaZn) 2.66 0.36 0.17", "O 126 (In3Zn) 2.82 -0.12 0.00", "O 72 (In2GaZn) 2.94 0.88 0.01", "O 136 (InGaZn, was In2GaZn) 3.15 -0.41 -0.13", "O 139 (In4) 3.15 0.27 0.23", "O 146 (InZn2) 3.40 0.07 -0.11", "O 171 (In3Zn) 3.45 0.41 -0.18", "In 42 (5 O) 3.51 0.19 0.08", "In 2 (5 O) 3.62 0.14 -0.05", "Zn 60 (4 O) 3.74 0.24 0.04", "O 121 (In3Zn) 3.77 0.17 0.29", "In 21 (4 O) 3.79 0.18 -0.06", "In 40 (6 O) 3.81 -0.27 -0.05", "O 163 (In2Zn) 3.87 -0.09 -0.19"]}, "initial-state_shifts_in_r²SCAN_of_the_cell's_101_O": {"mean_change_from_the_perfect_film_of_the_11_within_4_Å_eV": 0.09, "greatest_eV": {"here": 0.88, "at_the_same_sites_in_the_perfect_film": 0.87}, "number_over_+0.8_eV": {"here": 1, "at_the_same_sites_in_the_perfect_film": 1}}, "mean_seconds_for_one_hole_on_16_vCPUs,_with_the_last_two_starting_from_r²SCAN's_orbitals": {"the start in PBEsol": 232, "r²SCAN": 360, "LAK": 483, "HSE06": 3003}, "run_times": ["r²SCAN ground state, with core levels and field gradients, in VASP, 2 runs (173 to 174 atoms): 624 to 1,008 s each on 16 vCPUs (AMD EPYC, Intel Xeon).", "single points with a core hole in r²SCAN, then LAK, then HSE06, in VASP, 3 runs (173 atoms): 2,610 to 6,164 s each on 16 vCPUs (AMD EPYC, Intel Xeon).", "LAK ground state, with core levels and field gradients, in VASP (173 atoms): 764 s on 16 vCPUs (AMD EPYC).", "HSE06 ground state, with core levels and field gradients, in VASP (173 atoms): 2,141 s on 16 vCPUs (Intel Xeon)."]}